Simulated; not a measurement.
{"formula": "Bi2InGaO6", "space_group": "P2_1/c", "property": "spin–orbit splittings at the band edges", "method": {"name": "r²SCAN with spin–orbit coupling", "program": "dft", "known_error": "In our tests on 11 semiconductors with no atom heavier than tellurium, r²SCAN's split-off energies were typically 5% under the measured ones (in Carrier and Wei, arXiv:cond-mat/0403409), while its gaps are usually too narrow, and its spin splittings have had only one test against measurement (Sakano et al., arXiv:1205.3005)."}, "notes": ["The bands, and so the gap, were made self-consistent with spin–orbit coupling, with no atom moved.", "The crystal has an inversion, which with time reversal keeps every level twofold, so no band's spins are split.", "Coordinates of k are in the reciprocal axes of the conventional cell.", "The remaining notes are on the crystal's structure and ground state.", "With spin–orbit coupling a gap in r²SCAN is usually too narrow, so it needn't be nearer the real one than the gap without."], "values": {"r²SCAN_gap_without_the_coupling_eV": 3.32, "r²SCAN_gap_with_the_coupling_eV": 2.82, "valence_top_at": "near k = (0.21, 0.42, −0.25)", "conduction_bottom_at": "near k = (0.3, 0, −0.66)", "valence_spin_splitting_meV": 0, "valence_spin_splitting_coefficient_α_eV_Å": 0, "conduction_spin_splitting_meV": 0, "conduction_spin_splitting_coefficient_α_eV_Å": 0}, "structure": {"cell": {"a": 5.47, "b": 5.849, "c": 9.618, "beta": 124.33}, "sites": [["Bi", "4e", 0.2329, 0.0464, 0.7425], ["In", "2a", 0, 0, 0], ["Ga", "2d", 0.5, 0, 0.5], ["O", "4e", 0.147, 0.1778, 0.4576], ["O", "4e", 0.2651, 0.7084, 0.4424], ["O", "4e", 0.3716, 0.0378, 0.2612]], "relaxed_in": "r²SCAN", "starting_structure": "a calculated one from the Alexandria database"}, "ground_state": {"method": "r²SCAN", "program": "dft", "energy_above_hull_meV_per_atom": 68, "magnetic_order": "none"}, "notes_on_the_results": {"notes": ["Without the coupling, neither edge is a threefold level that lies clear of the other bands, so no split-off energy is given.", "The remaining notes are on the crystal's structure and ground state.", "Without spin–orbit coupling, a wide gap in r²SCAN of an oxide of Bi is typically within about 10% of the measured edge of absorption."]}, "run_times": {"this_property": ["r²SCAN+SOC single point with band energies (20 atoms, 36 k-points, with a search for the band edges over many further k-points): 16 s on 16 vCPUs (AMD EPYC)."]}}